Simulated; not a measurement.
{"capacitor": "A film of wurtzite Al₀.₈₆B₀.₁₄N (0001), 8 cation planes thick, at the polar bulk's lattice, between Ta(111) electrodes", "model": "It's a periodic stack at 0 K, which starts as one domain with abrupt, coherent interfaces, though the search may move their outermost anions. One slab of the electrode joins the film's top to the next image's bottom, which shorts the capacitor. The cell's area is 55.8 Å², each plane has 7 of the film's cations, and the electrodes are strained onto it. The alloy is one ordered arrangement, with the same composition in every layer, and its rarer cations in zigzag chains of neighbours across the film, so its gap can differ from a random alloy's. Unless a change is named, the film starts stoichiometric, in whole bilayers. Polarisation is counted from the flat, layered form's, so it points to the metal-polar face.", "method": "Plane-wave PAW DFT in VASP 6.6.1 at 520 eV, with 4 irreducible k-points, Gaussian smearing of 0.15 eV and no spin. For each face the learned potential PET-MAD proposed structures, from a basin-hopping search of the registry and the outermost atoms' places, at one orientation of the electrode. Where it found several low ones, they were ranked by three DFT steps each, in a film of 6 cation planes whose middle was held as in the bulk. The whole stack's atoms and its third cell vector were then relaxed in r²SCAN+rVV10, with PET-MAD proposing the steps. Every other method is a single point on that structure. A barrier is the distance from the Fermi level to the film's band edge, extrapolated to its outermost cations along the straight line of the electrostatic potential at its middle's atoms, whose slope is the field. In a polar (001) fluorite that line is fitted with a tail from each face, which falls to 31% a plane, so its field is the one that the middle would have without the faces' distortions. r²SCAN+rVV10's edges are those of a crystal that repeats the film's middle, on a Γ-centred mesh and without spin–orbit coupling. Each other method's edges are those, moved by its difference from r²SCAN+rVV10 in the bulk. r²SCAN+rVV10, PBEsol, LDA and RPBE, whose gaps are too small, are each self-consistent in the whole stack, as is TASK, whose gap is wider. The values with HSE06's edges keep r²SCAN+rVV10's potential and Fermi level in the stack. The polarisation is the Berry phase of the crystal that repeats the middle, and the displacement field adds the electrons' response to the film's field, by PBEsol's optical permittivity. A layer's offset is null where it lacks a fifth or more of the bulk's anions. A contact is a pair within 1.2 times the sum of its covalent radii, and isn't a bond where anions lie between two metals.", "known_errors": "These ideal interfaces miss our marks against measured ones, which are rough, oxidised and full of defects. Our 52 barriers with HSE06's edges are a mean of 0.6 eV (28%) off, counting three that we couldn't calculate as wholly wrong, and their changes between electrodes 0.47 eV (94%), with 71% of signs right. In GaN the Fermi level always came out too near the valence band, by up to 1.2 eV. In our own tests, HSE06 in the whole stack differed from its edges alone by a mean of 0.15 eV, and by up to 0.7 (25%). An electrode twice as thick moved two stacks' barriers by up to 0.07 eV (3%), and Quantum ESPRESSO matched VASP's PBEsol barriers to a mean of 0.01 eV (under 1%). The barriers' changes on switching also miss our mark. Eight are a mean of 0.7 eV (130%) from measured ones, which is worse than guessing no change. SrRuO₃'s screening length on BaTiO₃ is 2.1 and 3.4 times two measured ones. An electrode twice as thick moved two stacks' changes by 0.05 eV (14 and 10%). Faces of nearly the same energy can have very different barriers, and the search can miss a lower one. Between HfO₂, Hf₀.₅Zr₀.₅O₂ and ZrO₂ on one electrode, beyond the usual shift between those films, 30% of the barriers differed by over 0.25 eV (14% of their mean), and the worst by 2.5 eV, which can reverse the change on switching. So such a difference may come from the face that was found, and not from the film or electrode.", "numerical_checks": "The relaxation took 4 DFT points, and left a largest force of 0.028 eV/Å. A single point with spin kept some moments, but changed the energy by under 0.005 eV a cell, which is too little to tell whether the stack is magnetic. A finer k-mesh moves PBEsol's barriers by up to 0.009 eV (0.2% of its gap), and the voltage across the film from -0.346 to -0.334 V (by 3%).", "doubts": ["Some of these results are doubtful; see the notes after them."], "the_film's_bulk": {"lattice": "stress-free", "atoms_in_its_cell": 28, "that_cell's_r²SCAN+rVV10_edges_A": [8.015, 8.035, 4.827], "angles_deg": [90.0, 90.0, 120.0], "gaps_eV": {"r²SCAN+rVV10": 5.15, "PBEsol": 4.47, "LDA": 4.57, "RPBE": 4.58, "TASK": 6.17, "HSE06": 5.92}, "the_polar_phase's_r²SCAN+rVV10_polarisation_across_the_film_uC_per_cm2": 138.1, "its_PBEsol_optical_permittivity": 4.79}, "the_electrodes": {"crystal": "bcc Ta", "face": "Ta(111)", "r²SCAN+rVV10_bulk_a_b_c_A": [3.295, 3.295, 3.295], "principal_strains_to_fit_the_film_percent": [-0.4, -0.7], "atomic_planes": 9, "atoms_in_its_first_plane": {"Ta": 3}}, "on_switching": {"about": "The downward state is the upward one inverted. Each polarity has its own lowest interfaces, so these include any change in their bonding or registry, which a real electrode may not follow. The effective screening length is ε₀ times the barrier's change over the displacement field's, and is negative where that bonding outweighs the imperfect screening.", "either_electrode": {"electron_barrier_with_the_polarisation_pointing_away_less_towards_it_eV": {"r²SCAN+rVV10": 0.37, "PBEsol": 0.35, "LDA": 0.37, "RPBE": 0.34, "TASK": 0.37, "the_methods_agree_in_sign": "yes", "PBEsol_on_a_finer_k-mesh": 0.33}, "r²SCAN+rVV10_effective_screening_length_A": 0.012}}, "polarised_upwards": {"outcome": "It stays polar, with 100% of the bulk's polarisation across its middle.", "between_the_outermost_cation_planes_A": 17.09, "barriers_at_the_bottom_and_top_eV": {"HSE06's edges on r²SCAN+rVV10's line-up": {"for_electrons": [2.4, 2.04], "for_holes": [3.45, 3.82]}, "r²SCAN+rVV10": {"for_electrons": [2.29, 1.92], "for_holes": [2.8, 3.17]}, "PBEsol": {"for_electrons": [1.92, 1.57], "for_holes": [2.48, 2.83]}, "LDA": {"for_electrons": [2.01, 1.65], "for_holes": [2.49, 2.86]}, "RPBE": {"for_electrons": [1.96, 1.62], "for_holes": [2.55, 2.88]}, "TASK": {"for_electrons": [2.94, 2.57], "for_holes": [3.16, 3.53]}, "PBEsol_on_a_finer_k-mesh": {"for_electrons": [1.92, 1.58], "for_holes": [2.48, 2.82]}}, "upward_field_in_the_film_MV_per_cm": {"r²SCAN+rVV10": -2.2, "PBEsol": -2.0, "LDA": -2.1, "RPBE": -2.0, "TASK": -2.2}, "r²SCAN+rVV10_in_the_middle": {"upward_polarisation_of_its_structure_at_no_field_uC_per_cm2": 137.7, "upward_displacement_field_uC_per_cm2": 136.8, "strain_across_the_film_percent": 0.0}, "r²SCAN+rVV10_cation_planes_from_the_bottom": {"height_A": [0.0, 2.41, 4.82, 7.23, 9.65, 12.07, 14.49, 17.09], "cations'_offset_above_their_layer's_anions_A": [0.59, 0.55, 0.55, 0.55, 0.55, 0.56, 0.55, 0.59], "that_offset_in_the_bulk_A": [0.56, 0.56, 0.56, 0.56, 0.56, 0.56, 0.56, 0.56], "states_at_the_Fermi_level_per_eV_and_cation": [0.011, 0.00096, 0.00011, 1.8e-05, 6.9e-05, 0.00052, 0.0049, 0.029], "cations'_mean_Bader_charge_e": [2.36, 2.36, 2.36, 2.36, 2.36, 2.36, 2.36, 1.91]}, "r²SCAN+rVV10_interfaces": {"bottom": {"outermost_cations_to_the_electrode's_first_plane_A": 2.27, "that_plane's_buckling_A": 0.41, "outermost_non-metals'_heights_beyond_those_cations_A": {"N": [0.21, 0.41, 0.44, 0.65, 0.72, 0.72, 0.96]}, "contacts_from_the_film_to_the_electrode": [{"pair": "N–Ta", "per_nm2": 19.7, "shortest_and_mean_A": [2.05, 2.32]}, {"pair": "B–Ta", "per_nm2": 1.8, "shortest_and_mean_A": [2.53, 2.53]}, {"pair": "Al–Ta", "per_nm2": 23.3, "shortest_and_mean_A": [2.83, 3.1]}], "this_face_has_reacted": "The electrode took 1 of the film's N in each cell, against 7 of its cations in a plane.", "Bader_charge_of_the_electrode's_nearer_half_e_per_nm2": 5.11, "outermost_non-metals'_mean_Bader_charges_e": {"N": -2.23}, "search": "PET-MAD relaxed 192 structures, and DFT tried 4. In J/m² over the chosen one they had 0.00, 0.20, 0.30, 0.25 in r²SCAN+rVV10, roughly, and 0.00, 0.25, 0.27, 0.29 on PET-MAD."}, "top": {"outermost_cations_to_the_electrode's_first_plane_A": 2.01, "that_plane's_buckling_A": 0.04, "outermost_non-metals'_heights_beyond_those_cations_A": {"N": [-0.75, -0.72, -0.72, -0.69, -0.5, -0.49, -0.24]}, "contacts_from_the_film_to_the_electrode": [{"pair": "N–Ta", "per_nm2": 5.4, "shortest_and_mean_A": [2.27, 2.45]}, {"pair": "Al–Ta", "per_nm2": 28.7, "shortest_and_mean_A": [2.61, 2.96]}, {"pair": "B–Ta", "per_nm2": 1.8, "shortest_and_mean_A": [2.67, 2.67]}], "Bader_charge_of_the_electrode's_nearer_half_e_per_nm2": -0.91, "outermost_non-metals'_mean_Bader_charges_e": {"N": -2.37}, "search": "PET-MAD relaxed 192 structures, and DFT tried 4. In J/m² over the chosen one they had 0.01, 0.06, 0.00, 0.01 in r²SCAN+rVV10, roughly, and -0.04, -0.01, 0.00, 0.01 on PET-MAD."}}, "r²SCAN+rVV10_structure": {"formula": "N56B8Al48Ta27", "cell_A": [[8.015, 0.0, 0.0], [-4.021, 6.956, 0.0], [2.752, -2.536, 28.643]], "only_these_atoms_are_printed": "those from 0.7 Å inside the outermost cations' planes to 3.7 Å outside", "atoms_x_y_z_A": "Ta 1.05 6.82 -2.98; Ta 1.13 2.32 -2.88; Ta 5.12 4.58 -2.82; Ta 3.88 2.19 -2.46; Ta -0.23 4.54 -2.29; Ta 3.72 6.94 -2.05; N 3.50 5.15 -0.96; N 1.06 3.24 -0.72; N 0.48 6.19 -0.72; N -1.75 4.27 -0.65; N 1.38 0.31 -0.44; N 3.97 2.18 -0.41; Al 1.79 4.92 -0.24; N 7.05 1.04 -0.21; Al -1.32 6.01 -0.05; Al 4.54 3.93 -0.05; Al -0.63 2.87 -0.04; Al 5.21 0.83 -0.03; Al 2.18 1.92 0.01; B 0.19 0.36 0.41; N -1.36 6.06 16.39; N 5.22 1.01 16.58; N 1.66 4.97 16.60; B 1.73 0.27 16.64; N -3.72 6.94 16.85; Al 7.04 1.36 17.11; Al 1.07 3.10 17.13; Al 3.85 2.36 17.14; Al 3.49 5.22 17.14; Al 0.36 6.36 17.16; Al -1.83 4.26 17.28; Ta -3.31 6.79 19.07; Ta 1.50 4.78 19.08; Ta 5.33 1.44 19.12; Ta 4.01 4.10 19.75; Ta -0.12 2.30 19.81; Ta -0.40 6.58 19.95; Ta 2.47 2.02 20.77"}}, "notes_on_the_results": {"doubts": ["In this stack, the top electrode's plane 1, counted from the film, rearranged, with atoms 0.5 Å (rms) from its crystal's sites.", "In this stack, the bottom face reacted in the search and isn't abrupt, as the electrode took 1 of the film's N in each cell, against 7 of its cations in a plane."]}, "run_times": ["r²SCAN+rVV10 relaxation of the film's bulk crystal in VASP (28 atoms): 6,604 s on 32 vCPUs (AMD EPYC).", "r²SCAN+rVV10, PBEsol, LDA, RPBE, TASK band edges of the film's bulk crystal in VASP (28 atoms): 261 s on 32 vCPUs (Intel Xeon).", "HSE06 band edges of the film's bulk crystal in VASP (28 atoms): 4,354 s on 32 vCPUs (AMD EPYC).", "r²SCAN+rVV10 Berry phases and PBEsol optical permittivity of the film's bulk crystal in VASP (28 atoms): 1,156 s on 32 vCPUs (AMD EPYC).", "r²SCAN+rVV10 relaxation of an electrode's bulk crystal in VASP (2 atoms): 173 s on 16 vCPUs (AMD EPYC).", "search for an interface's structure with the learned potential PET-MAD, 2 runs (83 atoms): 407 to 427 s each on 32 vCPUs (AMD EPYC).", "first relaxation of a capacitor with the learned potential PET-MAD, 8 runs (111 to 139 atoms): 13 to 22 s each on 8 vCPUs (AMD EPYC).", "r²SCAN+rVV10 relaxation of a capacitor in VASP, with steps from PET-MAD, 8 runs (111 to 139 atoms): 1,140 to 1,791 s each on 32 vCPUs (AMD EPYC, Intel Xeon).", "r²SCAN+rVV10 single point of a capacitor in VASP, with Bader charges by critic2 (139 atoms): 916 s on 32 vCPUs (AMD EPYC).", "PBEsol, LDA, RPBE single points of a capacitor in VASP (139 atoms): 610 s on 32 vCPUs (Intel Xeon).", "PBEsol single point of a capacitor in VASP (139 atoms): 619 s on 32 vCPUs (Intel Xeon).", "r²SCAN+rVV10 single point of a capacitor with spin in VASP (139 atoms): 1,378 s on 32 vCPUs (AMD EPYC).", "TASK single point of a capacitor in VASP (139 atoms): 790 s on 32 vCPUs (AMD EPYC).", "r²SCAN+rVV10 band edges and Berry phase of a crystal that repeats the film's middle in VASP (28 atoms): 250 s on 32 vCPUs (AMD EPYC)."]}